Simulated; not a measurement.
{"material": "amorphous Si₆₁B₃₉ oxynitride with 32% N", "family": "silicate glasses and oxynitrides", "design": {"base": "Si", "second": "B", "second_percent": 39, "third": null, "third_percent": 0, "fourth": null, "fourth_percent": 0, "nitrogen": 32}, "nominal_atomic_percent": {"B": 15.26, "N": 19.48, "O": 41.4, "Si": 23.87}, "method": "One cell of this glass, which learned potentials quenched from the melt and DFT then relaxed. One cell's values scatter about the glass's. Springs kept the hot anions from pairing. So fast a quench leaves more disorder than a real glass has, and the composition may really crystallise or unmix. VASP then calculated the cells in r²SCAN+rVV10 at one k-point, without spin. A cell counts as relaxed if no force is over 0.15 eV/Å. A learned potential proposes how the ions follow a strain or a field, and directions in which it slides are pinned. That can leave one cell's modulus a fifth too high. The moduli are Voigt's averages, an upper bound. Neighbours are counted within 1.32 times the cation's usual distance to its three nearest anions, and their means are over the cations. The mean bond length averages each kind of bond's median. The formation energy is from the elements' crystals and molecules, whose runs had their own cutoff and k-meshes, with no correction. The electrons' responses are plain r²SCAN's. The spectrum is of independent electrons on a finer mesh, with the empty bands raised by HSE06's shift. Tauc's line is fitted where α is 30,000 to 200,000 per cm, and no gap is given where it ends well below the cells' lowest transitions. The index is at 633 nm, from ε∞ in a finite field, with that spectrum's dispersion.", "check_against_measurements": {"summary": "Against measurements on dense films and bulk glasses of oxides and oxynitrides, this method's mean error, and its root-mean-square error in a change, were: density 1% low and 5% (45 cases); Young's modulus 18% low and 21% (29 cases); index 1% high and 3% (34 cases); dielectric constant κ 3% low and 37% (76 cases); Tauc gap 13% low and 23% (31 cases, and 1 with no value). Over amorphous materials of all sorts, they were 1% high and 2% for 50 bond lengths, and 1% high and 13% for 53 coordination numbers. No formation energy or thermal conductivity was compared.", "properties": {"density": {"bar": "met", "least_change_taken_as_resolved": "12%"}, "Young's modulus": {"bar": "missed, with an error in a change of 21% (23% among films), against a bar of 11% and 64% for predicting no change", "least_change_taken_as_resolved": "26%"}, "refractive index": {"bar": "missed, with an error in a change of 4.1% among films, against a bar of 3.5% and 19% for predicting no change", "least_change_taken_as_resolved": "7%"}, "dielectric constant κ": {"bar": "missed, with an error in a change of 37% (45% among films), against a bar of 15% and 90% for predicting no change", "least_change_taken_as_resolved": "57%"}, "Tauc gap": {"bar": "missed, with an error in a change of 23%, against a bar of 9% and 39% for predicting no change", "least_change_taken_as_resolved": "26%"}, "mean bond length": {"bar": "missed, with an error in a change of 2.7% among films, against a bar of 2% and 22% for predicting no change", "least_change_taken_as_resolved": "4%"}, "mean coordination number": {"bar": "missed, with an error in a change of 13% (15% among films), against a bar of 10% and 69% for predicting no change", "least_change_taken_as_resolved": "17%"}}}, "caution": "Some of these results are doubtful; see the notes after them.", "atoms_in_the_cell": {"B": 15, "N": 19, "O": 40, "Si": 23}, "density_g_per_cm3": 2.207, "youngs_modulus_gpa": 82.954, "mean_coordination": 3.553, "mean_bond_length_angstrom": 1.583, "formation_energy_ev_per_atom": -2.142, "static_dielectric_constant": 4.352, "refractive_index": 1.594, "tauc_gap_ev": 5.478, "bulk_modulus_gpa": 51.01, "shear_modulus_gpa": 33.749, "electronic_dielectric_constant": 2.497, "hse06_gap_between_levels_at_gamma_ev": 4.174, "failures": [], "structure_from_the_learned_potential": {"cubic_cell_side_angstrom": 10.903, "positions_angstrom": {"B": [[4.336, 5.044, 2.844], [2.342, 3.702, 1.942], [8.057, 3.937, 10.789], [2.486, 7.98, 5.433], [4.041, 6.57, 4.733], [3.535, 9.052, 3.487], [0.608, 0.507, 9.969], [0.55, 2.82, 0.449], [9.682, 4.645, 9.098], [9.798, 2.889, 7.222], [6.745, 1.99, 10.215], [5.129, 0.645, 9.467], [8.313, 9.333, 6.506], [1.888, 7.184, 1.14], [7.004, 10.4, 0.008]], "N": [[9.002, 3.569, 6.268], [0.12, 10.133, 10.534], [3.099, 6.82, 0.631], [3.614, 4.378, 1.76], [4.394, 4.036, 7.633], [3.539, 7.961, 4.439], [8.204, 9.999, 10.217], [7.836, 4.567, 1.211], [5.534, 5.735, 0.033], [9.183, 10.139, 5.665], [4.34, 1.115, 8.52], [1.637, 0.085, 9.001], [0.11, 1.751, 10.465], [10.21, 3.384, 0.992], [6.174, 0.594, 10.333], [9.837, 4.174, 3.569], [7.987, 2.443, 10.71], [6.532, 2.26, 6.957], [0.913, 7.867, 1.621]], "O": [[3.685, 5.515, 3.922], [7.306, 3.486, 4.553], [1.646, 3.647, 3.124], [5.656, 5.36, 2.692], [1.821, 3.086, 0.823], [1.797, 9.055, 5.881], [6.742, 5.022, 6.821], [3.175, 4.523, 9.975], [0.844, 4.481, 5.56], [5.09, 6.558, 8.385], [1.195, 7.969, 9.089], [4.784, 6.342, 5.841], [0.826, 6.1, 3.582], [10.261, 1.59, 6.954], [10.459, 5.753, 9.391], [10.86, 6.656, 7.038], [8.147, 8.111, 5.862], [7.678, 9.588, 7.68], [2.784, 9.378, 10.735], [8.429, 4.653, 9.699], [4.02, 8.936, 2.168], [5.928, 2.894, 9.592], [9.819, 6.148, 1.835], [7.085, 7.234, 1.654], [9.295, 0.534, 1.234], [7.247, 7.528, 9.477], [2.974, 10.261, 3.927], [2.221, 2.591, 8.268], [9.392, 1.636, 4.405], [7.694, 9.08, 3.497], [1.875, 5.138, 7.872], [6.704, 9.87, 1.219], [10.144, 3.574, 8.388], [9.18, 8.814, 1.406], [10.088, 8.044, 3.842], [2.25, 6.733, 5.923], [0.644, 0.332, 4.951], [2.726, 0.555, 6.471], [9.602, 8.215, 8.737], [5.071, 8.328, 10.513]], "Si": [[7.259, 3.559, 6.25], [9.415, 4.582, 1.945], [6.583, 5.704, 1.41], [9.487, 1.919, 0.403], [3.879, 5.268, 0.298], [8.917, 3.184, 4.601], [9.552, 10.037, 0.412], [10.8, 7.114, 2.707], [8.14, 8.801, 9.013], [8.886, 8.811, 4.568], [0.58, 4.553, 3.957], [2.062, 10.554, 5.281], [2.647, 1.043, 8.023], [2.899, 4.057, 8.448], [5.752, 7.012, 9.783], [1.477, 9.42, 9.78], [10.068, 0.703, 5.554], [7.633, 8.708, 1.944], [1.182, 5.718, 6.552], [3.813, 8.43, 0.634], [5.384, 2.647, 8.017], [10.77, 7.128, 8.589], [5.237, 5.491, 7.141]]}}, "structure_relaxed_by_dft": {"cubic_cell_side_angstrom": 10.885, "positions_angstrom": {"B": [[4.317, 5.035, 2.843], [2.344, 3.683, 1.929], [8.02, 3.919, 10.771], [2.482, 7.975, 5.434], [4.024, 6.556, 4.724], [3.531, 9.034, 3.484], [0.607, 0.503, 9.949], [0.547, 2.808, 0.433], [9.653, 4.64, 9.096], [9.796, 2.884, 7.218], [6.712, 1.975, 10.201], [5.112, 0.628, 9.434], [8.299, 9.313, 6.507], [1.885, 7.149, 1.117], [6.993, 10.383, 0.007]], "N": [[9.001, 3.569, 6.263], [0.127, 10.11, 10.521], [3.112, 6.806, 0.625], [3.614, 4.36, 1.755], [4.38, 4.034, 7.618], [3.535, 7.95, 4.441], [8.204, 9.998, 10.205], [7.817, 4.551, 1.214], [5.535, 5.717, 0.026], [9.175, 10.12, 5.661], [4.333, 1.119, 8.484], [1.639, 0.078, 8.98], [0.102, 1.745, 10.433], [10.185, 3.39, 0.969], [6.148, 0.571, 10.305], [9.829, 4.173, 3.562], [7.951, 2.424, 10.705], [6.544, 2.27, 6.958], [0.908, 7.849, 1.575]], "O": [[3.662, 5.493, 3.926], [7.3, 3.508, 4.552], [1.652, 3.629, 3.117], [5.635, 5.37, 2.696], [1.818, 3.061, 0.816], [1.793, 9.053, 5.886], [6.741, 5.031, 6.823], [3.155, 4.514, 9.962], [0.847, 4.47, 5.545], [5.073, 6.562, 8.374], [1.21, 7.942, 9.073], [4.766, 6.328, 5.836], [0.838, 6.088, 3.549], [10.254, 1.584, 6.945], [10.433, 5.75, 9.392], [10.817, 6.634, 7.027], [8.165, 8.073, 5.869], [7.648, 9.576, 7.668], [2.789, 9.362, 10.721], [8.392, 4.641, 9.68], [4.024, 8.919, 2.171], [5.904, 2.894, 9.584], [9.79, 6.146, 1.841], [7.065, 7.227, 1.655], [9.303, 0.538, 1.249], [7.248, 7.522, 9.458], [2.963, 10.246, 3.919], [2.202, 2.591, 8.256], [9.362, 1.639, 4.402], [7.687, 9.045, 3.512], [1.864, 5.139, 7.862], [6.706, 9.86, 1.228], [10.119, 3.565, 8.389], [9.171, 8.795, 1.417], [10.108, 8.047, 3.835], [2.23, 6.725, 5.912], [0.634, 0.333, 4.924], [2.713, 0.574, 6.449], [9.601, 8.222, 8.722], [5.078, 8.32, 10.497]], "Si": [[7.263, 3.572, 6.251], [9.393, 4.577, 1.939], [6.57, 5.696, 1.414], [9.464, 1.915, 0.397], [3.88, 5.253, 0.295], [8.908, 3.193, 4.595], [9.544, 10.019, 0.424], [10.794, 7.115, 2.684], [8.136, 8.802, 9.003], [8.89, 8.786, 4.573], [0.591, 4.545, 3.94], [2.054, 10.546, 5.266], [2.644, 1.047, 8.008], [2.886, 4.055, 8.433], [5.757, 7.0, 9.769], [1.478, 9.399, 9.767], [10.049, 0.703, 5.543], [7.622, 8.693, 1.952], [1.167, 5.71, 6.54], [3.819, 8.414, 0.638], [5.377, 2.65, 8.002], [10.752, 7.119, 8.578], [5.23, 5.49, 7.135]]}}, "notes_on_the_results": {"known_limit": "Over the 6 cells of amorphous Si₆₁B₃₉ oxynitride with 32% N, 10 of the 90 B atoms have only two neighbours. The learned potential's fast quench often leaves such atoms, so boron's coordination here, and the properties that depend on it, needn't be a real glass's."}, "run_times": ["melt and quench on the learned potential PET-MAD-S 1.6 (with VASP's single points, to correct its pressure), 6 runs (97 to 100 atoms): 7,055 to 7,479 s each on 4 vCPUs (AMD EPYC).", "r²SCAN+rVV10 relaxation in VASP, 6 runs (97 to 100 atoms): 243 to 491 s each on 16 vCPUs (AMD EPYC).", "r²SCAN response to a field in VASP, 4 runs (97 to 100 atoms): 661 to 1,647 s each on 16 vCPUs (AMD EPYC).", "r²SCAN response to a field in VASP (again, by damped steps, as the Born charges had missed their sum rule), 3 runs (97 to 100 atoms): 1,321 to 1,848 s each on 16 vCPUs (AMD EPYC).", "r²SCAN+rVV10 force constants in VASP, 4 runs (97 to 100 atoms): 251 to 599 s each on 16 vCPUs (AMD EPYC).", "r²SCAN+rVV10 elastic constants in VASP, 6 runs (97 to 100 atoms): 565 to 979 s each on 16 vCPUs (AMD EPYC, Intel Xeon).", "HSE06 levels in VASP, 4 runs (97 to 100 atoms): 62 to 152 s each on 16 vCPUs (AMD EPYC).", "r²SCAN optical spectrum in VASP, 4 runs (97 to 100 atoms): 313 to 574 s each on 16 vCPUs (AMD EPYC)."]}